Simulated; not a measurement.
{"material": "amorphous In₁₄Ag₉As₅Se₇₂", "nominal_atomic_percent": {"Ag": 9.0, "As": 5.0, "In": 14.0, "Se": 72.0}, "how_its_cells_were_made": "The learned potential PET-MAD-S 1.6 cooled 6 melts of about 100 atoms (starting temperature 900 to 1100 K) at 7.1 to 8.3 K/ps, under 1 GPa and with its pressure corrected to DFT's, to 45% of their starting temperature, and then to 300 K in a few ps. VASP, in r²SCAN+rVV10 without spin, then relaxed each glass's atoms and volume at 0 K. The melts were cooled under a load, which was chosen to bring six trial glasses near their measured densities. So fast a quench leaves more disorder than a real glass has, and the composition may really crystallise or unmix.", "cell": "Number 2 of 6. One cell's values scatter about the glass's.", "atoms_in_the_cell": {"Ag": 9, "As": 5, "In": 14, "Se": 72}, "structure": {"method": "A learned potential's quench, last relaxed in r²SCAN+rVV10 by our DFT code.", "cubic_cell_side_angstrom": 13.981, "positions_angstrom": {"Ag": [[6.27, 0.87, 1.28], [1.18, 4.86, 8.82], [2.16, 2.92, 0.73], [12.7, 8.17, 12.99], [1.8, 11.42, 8.48], [4.28, 7.54, 1.43], [7.6, 4.19, 5.95], [0.95, 9.82, 0.46], [2.95, 13.7, 7.1]], "As": [[11.28, 1.57, 0.7], [8.67, 12.71, 13.04], [8.39, 6.91, 7.25], [3.89, 5.09, 12.22], [11.76, 5.44, 10.73]], "In": [[5.67, 11.06, 13.87], [11.99, 11.96, 12.14], [5.13, 5.02, 8.43], [10.07, 1.86, 11.38], [4.38, 10.45, 3.39], [8.85, 9.93, 10.17], [13.23, 4.31, 3.02], [13.26, 12.1, 6.94], [0.36, 1.18, 7.74], [8.7, 5.96, 2.42], [4.06, 3.98, 3.87], [11.42, 4.94, 6.47], [10.29, 9.87, 6.0], [3.62, 1.66, 10.64]], "Se": [[13.42, 2.07, 1.62], [13.15, 9.54, 6.36], [10.74, 0.36, 5.3], [12.15, 2.6, 8.16], [4.5, 8.91, 7.73], [9.27, 4.74, 7.93], [7.08, 10.68, 8.25], [10.11, 8.3, 8.26], [7.31, 13.3, 7.04], [5.61, 8.04, 3.6], [13.63, 6.1, 12.04], [2.32, 10.2, 4.9], [12.13, 6.93, 3.11], [7.5, 12.46, 1.18], [13.93, 13.08, 9.29], [9.35, 9.46, 13.86], [6.97, 11.61, 11.66], [4.64, 1.22, 5.45], [5.93, 2.92, 9.85], [6.57, 5.24, 0.96], [10.69, 10.32, 3.42], [3.29, 5.95, 10.04], [7.57, 9.8, 6.13], [0.54, 11.01, 12.16], [4.64, 0.56, 12.99], [1.25, 5.33, 1.31], [2.18, 3.35, 12.18], [2.19, 12.75, 12.15], [3.71, 11.04, 6.68], [10.27, 4.29, 12.26], [6.09, 4.08, 11.9], [13.09, 8.48, 8.56], [7.66, 13.95, 9.27], [11.64, 10.17, 0.07], [6.17, 3.33, 2.3], [5.59, 8.05, 11.83], [8.03, 1.03, 12.77], [6.29, 8.42, 0.1], [9.25, 8.08, 11.98], [12.95, 10.91, 3.59], [2.43, 7.63, 13.62], [2.37, 2.2, 3.16], [0.72, 13.81, 5.55], [2.68, 6.24, 2.95], [10.65, 12.5, 6.88], [10.51, 6.95, 4.86], [6.82, 6.96, 9.04], [8.81, 3.59, 3.67], [11.11, 3.31, 4.41], [3.46, 9.03, 12.0], [6.96, 1.4, 5.87], [6.15, 12.2, 4.13], [12.21, 0.66, 12.56], [5.2, 5.29, 5.85], [11.03, 5.89, 1.19], [2.52, 2.47, 8.3], [13.9, 5.79, 6.61], [0.44, 9.19, 2.87], [0.82, 4.08, 5.17], [3.43, 11.21, 1.12], [10.63, 11.77, 10.02], [13.19, 3.56, 10.07], [2.57, 7.72, 7.37], [7.84, 8.46, 3.0], [9.47, 13.95, 3.4], [3.71, 11.64, 10.45], [4.53, 13.45, 9.26], [10.96, 13.34, 1.67], [4.64, 13.91, 3.4], [1.33, 8.84, 9.15], [9.51, 1.39, 8.88], [2.74, 0.46, 0.32]]}}, "density": {"method": "The volume that VASP's r²SCAN+rVV10 gave after the learned potential's quench.", "known_error": "It was about 4% under the measured density in 32 chalcogenide glasses and films.", "g_per_cm3": 5.25}, "thermal_conductivity": {"method": "Calculated by the harmonic theory of Allen and Feldman, in r²SCAN+rVV10 without spin, by our plane-wave PAW DFT code. That relaxed the cell's atoms again at its volume, to 0.003 eV/Å, and found its force constants by perturbation theory, at 420 eV and Γ. They were interpolated to 4×4×4 wavevectors. The long-ranged forces of the Born charges are left out in this cell, where the filled and empty levels at that k-point, which may be a defect's, lie within 0.5 eV, and the levels there are smeared by 0.05 eV. A mode's diffusivity sums its couplings to the others by the heat flux, and we gave that sum's delta function a Gaussian's standard deviation of 0.36 meV, which is four spacings of the lower half of the modes. The modes have Bose–Einstein statistics, and the structure is frozen at every temperature. Anharmonicity, the long free paths of sound waves, any electrons' heat and a film's interfaces are left out.", "known_error": "It usually reads low, and it failed its check on changes. For about 35 chalcogenide glasses and films at room temperature, it gave a median of about 0.75 of the measured value, and 0.6 to 1.15 for eight in ten. Most bulk selenides read about 0.7, as did Ge₂Sb₂Te₅, the best-measured film, while one laboratory's films and two Te-rich glasses mostly read high. It followed the changes among bulk Ge–Ga–Se glasses, but among like tellurides it did worse than assuming none. Other temperatures are unchecked, and many such glasses soften or crystallise below 600 K.", "at_300_k_w_per_m_k": 0.168, "along_x_y_and_z_at_300_k_w_per_m_k": [0.17, 0.165, 0.169], "by_temperature_w_per_m_k": {"100 K": 0.154, "150 K": 0.162, "200 K": 0.165, "250 K": 0.167, "300 K": 0.168, "400 K": 0.169, "500 K": 0.169, "600 K": 0.169}}, "run_times": ["r²SCAN+rVV10 relaxation, perturbation theory and Allen–Feldman sums in our DFT code (100 atoms): 3,200 s on 16 vCPUs (AMD EPYC)."]}